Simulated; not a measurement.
{"property": "core-level binding energies and their shifts (XPS)", "surface": "amorphous InGaZnO₄ with 6.9 OH per nm²", "species": "HCl (hydrogen chloride), after a reaction on the surface. It is split into Cl (bonded to the surface's In) and H (bonded to the surface's O). Within the adsorbate 1 Cl–H bond opened. Within the slab 1 In–O bond opened.", "series": ["Core levels of the products of the adsorption of the hydrides of Si, P, S and Cl on amorphous InGaZnO₄ with 6.9 OH per nm², changing the element", "Core levels of the products of the adsorption of the hydrogen halides on amorphous InGaZnO₄ with 6.9 OH per nm², changing the halogen", "Core levels of the products of the adsorption of chlorinating gases on amorphous InGaZnO₄ with 6.9 OH per nm², changing the gas", "Core levels of the products of the adsorption of HCl on hydroxylated amorphous oxides, changing the oxide"], "slab": "The slab was cut from a glass that the learned potential PET-MAD-S 1.6 quenched from the melt, and that r²SCAN+rVV10 relaxed to zero stress. Its lower part is held, and carries three split water molecules. That potential placed the water, and annealed the slab, and r²SCAN+rVV10 then chose among several forms. Here its cell has 55 O, 12 Zn, 12 In, 12 Ga, 15 H and Cl in all, on 1.16 nm², which makes 0.86 of the added species per nm². This is one patch of 1.2 nm² of one glass, whose sites differ from each other and from other patches'. The clean face is metastable, as a rearranged form of a slab of 105 atoms lies about 0.4 eV lower in r²SCAN+rVV10.", "definition": "A binding energy is the energy that takes one electron out of that atom's core shell, with the other electrons relaxed and the nuclei held, as in the main line of an X-ray photoelectron spectrum (XPS). It counts from the clean face's vacuum level, with the substrate's own lines held where they are on the clean face, as spectra are aligned in practice. A measured spectrum counts from the sample's Fermi level, and so lies several eV lower, so it's the distances between the lines here, the substrate's included, that compare with one. A shift is this line less the other, so that a positive one is a higher binding energy. Its initial-state part is the change in the depth of the shell's Kohn–Sham level without a hole, and its final-state part is the rest, which is negative where the hole is better screened. Satellites, multiplets and vibrations are left out.", "method": "Plane-wave PAW DFT in VASP 6.6.1, in r²SCAN, HSE06 and PBEsol, all on that one structure, with a cutoff of 450 eV, real-space projectors, Gaussian smearing of 0.05 eV, the Γ point, and the Coulomb kernel cut off across the vacuum. The PAW files are O, Zn, In_d, Ga_d, H and Cl_GW. Each energy is the difference of two self-consistent total energies, with and without the hole (ΔSCF). The hole is spherical and has no spin, and the rest of the core is frozen. The runs have no spin. The electron leaves the slab. Our own classical correction turns the thin slab, with a hole in every cell, into a thick solid with one hole. It treats the hole as a charge in a layered dielectric (after Komsa and Pasquarello, Phys. Rev. Lett. 110, 095505, 2013), whose permittivity is the slab's own answer to a field in r²SCAN. With a hole the bands' fillings are held, with few or no empty bands, so VASP's warnings of too few bands and of their order are expected. The energy is minimised until a step gains under 3 meV, or for at most 16 steps (twice, if those still gain over 30), in PBEsol from the ground state's orbitals, and then in each other functional from the last one's. That aims at the state which grows out of the ground state, though where the hole pulls an empty level down, electrons can drift into it. Charges are Bader's, from critic2, and count the hole's own. They're only a rough guide to a shift, since a hole makes its atom's basin swell, and the border between two atoms of one element moves easily. So a species' gain of Bader electrons overstates what the hole draws from the slab, most of all where its atom is bonded to the surface. A bond here is a distance within about 0.4 Å of the sum of two covalent radii.", "scale": "The calculation gives only differences, so each functional is made to match one measured line of each element, which no shift depends on: Cl 2p3/2 at 207.39 eV in HCl gas (as given by Beach, 1985); In 3d5/2 at 443.9 eV from the Fermi level in indium (as given by the X-Ray Data Booklet), with HSE06 made to match r²SCAN on InMe3 gas instead; O 1s at 539.9 eV in H2O gas (as given by Ozaki et al., 2016); Ga 2p3/2 at 1116.4 eV from the Fermi level in gallium (as given by the X-Ray Data Booklet), with HSE06 made to match r²SCAN on GaMe3 gas instead; Zn 2p3/2 at 1021.8 eV from the Fermi level in zinc (as given by the X-Ray Data Booklet), with HSE06 made to match r²SCAN on ZnMe2 gas instead. ", "known_errors": "Our lab check was on OH, water and small molecules on oxides, half of them on TiO₂. r²SCAN missed 14 measured shifts between two lines of one element in one sample by 0.30 eV on average, or 11% of their mean size (HSE06 by 0.31 eV and PBEsol by 0.29 eV), and by 1.1 at most, and had the right sign in 14 of the 14 of 0.2 eV or more. It missed 4 distances between lines of unlike elements by 0.34 eV on average, or 0.16% (HSE06 by 0.26 eV and PBEsol by 0.53 eV), and by 0.5 at most. That met our own marks. It had no case like this one, with such a species on this sort of substrate, so these values' errors may be larger. The scale of In, Ga and Zn is set in a metallic crystal, and carries over to other materials less well. On such scales r²SCAN's binding energies of gases were off from measurements by -0.1 to +0.1 eV for Sn, -1.2 to -0.3 eV for Ti, -1.1 to -0.3 eV for Cr, +0.3 to +0.4 eV for Fe and +0.2 to +0.9 eV for Co (at most 0.3%), and no other element was tested. A distance between such a line and another element's has that error too, and shifts between like compounds should be surer. On the molecules by which we chose the PAW files, r²SCAN's shifts differed on average from those of all-electron PySCF, whose whole core relaxes, by 0.09 eV for Cl (3%; 7 molecules; 0.03 eV in the final-state part alone), 0.04 eV for In (2%; 3 molecules; 0.08 eV in the final-state part alone), 0.03 eV for O (2%; 8 molecules; 0.05 eV in the final-state part alone), 0.04 eV for Ga (2%; 4 molecules; 0.29 eV in the final-state part alone) and 0.14 eV for Zn (6%; 3 molecules; 0.29 eV in the final-state part alone). In tests on a few insulators and semiconductors, a line moved by 0.03 eV on average and 0.16 at most with the holes twice as far apart, at the same coverage (21 holes, in PBEsol); by 0.03 eV on average and 0.10 at most with a thicker slab (9 holes, in PBEsol); by 0.01 eV on average and 0.08 at most with a finer k-mesh (15 holes, in PBEsol); by 0.03 eV on average and 0.13 at most with a cutoff of 600 eV and exact projectors (9 holes, in r²SCAN). Between our thin slabs of one compound, the distance of the substrate's own lines from each other varies by up to about 0.4 eV (0.7 in SrTiO₃). No shift of a surface species from a free molecule was checked against measurements, and such a one also has the error of the face's vacuum level. The lines are for this coverage, and include the field of the species in the other cells. In three PBEsol tests outside metals, a quarter of the coverage moved a line by 0.14 to 0.37 eV, or 14 to 27% of the species' change to the vacuum level. A line also depends on its structure: bonds 0.02 Å shorter moved one molecule's Hf 4f by 0.22 eV.", "substrate": {"about": "Its own lines are of a hole on one atom near the clean slab's middle, which is only 5 Å under its outermost atoms, moved by their initial-state shifts to the mean of that element's atoms there.", "binding_energy_eV": {"In 3d5/2": {"r²SCAN": 448.97, "HSE06": 449.05, "PBEsol": 448.82}, "Ga 2p3/2": {"r²SCAN": 1121.72, "HSE06": 1121.84, "PBEsol": 1121.49}, "Zn 2p3/2": {"r²SCAN": 1025.85, "HSE06": 1025.97, "PBEsol": 1025.75}, "O 1s": {"r²SCAN": 534.55, "HSE06": 534.54, "PBEsol": 534.64}}, "standard_deviation_of_those_atoms'_levels_in_r²SCAN_eV": {"In": 0.35, "Ga": 0.36, "Zn": 0.21, "O": 0.43}, "electronic_permittivity_in_the_slab's_middle_in_r²SCAN": 4.0, "change_of_the_vacuum_level_from_the_clean_face's_in_r²SCAN_eV": 0.41}, "lines": [{"line": "Cl 2p3/2", "atom": "Cl1", "which_is": "Cl, bonded to In of the surface", "atoms_like_it_with_itself": 1, "bond_lengths_ang": {"surface In": [2.46]}, "hydrogen_bonds": ["accepted from O, 2.07 Å from the H"], "height_over_the_clean_face's_outermost_heavy_atom_ang": 0.9, "binding_energy_eV": {"r²SCAN": 203.46, "HSE06": 203.5, "PBEsol": 203.47}, "shifts": [{"from": "free HCl's Cl bonded to H", "eV": {"r²SCAN": -3.93, "HSE06": -3.89, "PBEsol": -3.92}, "initial-state_part_in_r²SCAN_eV": -1.45, "final-state_part_in_r²SCAN_eV": -2.48}], "in_r²SCAN": {"bader_charge_without_and_with_the_hole_e": [-0.67, 0.07], "species'_gain_of_bader_electrons_with_the_hole": 0.26, "correction_for_the_hole's_images_already_included_eV": 2.92}}, {"line": "In 3d5/2", "atom": "In2", "which_is": "surface In bonded to 4 O, and to Cl of the species", "atoms_like_it_with_itself": 1, "bond_lengths_ang": {"O": [2.03, 2.09, 2.16, 2.22], "species Cl": [2.46]}, "height_over_the_clean_face's_outermost_heavy_atom_ang": -1.3, "binding_energy_eV": {"r²SCAN": 449.63, "HSE06": 449.73, "PBEsol": 449.49}, "shifts": [{"from": "the substrate's own line", "eV": {"r²SCAN": 0.66, "HSE06": 0.68, "PBEsol": 0.67}, "initial-state_part_in_r²SCAN_eV": 0.42, "final-state_part_in_r²SCAN_eV": 0.24}], "in_r²SCAN": {"bader_charge_without_and_with_the_hole_e": [1.89, 2.3], "correction_for_the_hole's_images_already_included_eV": 2.66}}, {"line": "O 1s", "atom": "O3", "which_is": "surface O bonded to 2 H and Zn", "atoms_like_it_with_itself": 1, "bond_lengths_ang": {"H": [0.98, 0.98], "Zn": [2.2]}, "hydrogen_bonds": ["donated to O, 1.73 Å from the H", "donated to Cl, 2.07 Å from the H"], "height_over_the_clean_face's_outermost_heavy_atom_ang": -0.2, "binding_energy_eV": {"r²SCAN": 537.42, "HSE06": 537.45, "PBEsol": 537.3}, "shifts": [{"from": "the substrate's own line", "eV": {"r²SCAN": 2.87, "HSE06": 2.92, "PBEsol": 2.66}, "initial-state_part_in_r²SCAN_eV": 0.91, "final-state_part_in_r²SCAN_eV": 1.96}], "in_r²SCAN": {"bader_charge_without_and_with_the_hole_e": [-1.36, null], "correction_for_the_hole's_images_already_included_eV": 2.8}}], "agreement_of_the_functionals": {"shifts_whose_sign_they_agree_on": 3, "shifts_whose_sign_they_disagree_on": 0, "their_mean_span": "0.11 eV, or 4% of the shifts' mean size"}, "clean_face's_top_atoms'_binding_energies_in_r²SCAN_eV": ["O bonded to H, Ga and In, 2.7 Å deep: 535.99", "O bonded to H, Ga and In, 0.3 Å deep: 537.20", "In bonded to 5 O, 1.4 Å deep: 449.67", "O bonded to H and Ga, 0.0 Å deep: 536.09", "O bonded to H and Ga, 0.4 Å deep: 536.46", "O bonded to H and 2 Zn, 1.8 Å deep: 536.45", "O bonded to H, In and Zn, 0.5 Å deep: 535.83"], "structure": {"about": "In Å, with z along the outward normal. The atoms with lines are numbered, and the rest of the species and the slab's nearest atoms follow.", "cell_ang": [[10.829, 0.0, 0.0], [0.318, 10.751, 0.0], [0.0, 0.0, 23.0]], "atoms": ["Cl1 0.00 0.00 0.00", "In2 -0.59 0.99 -2.17", "O3 -1.38 -2.48 -1.05", "H -2.32 -2.47 -0.78", "H -0.94 -1.75 -0.57", "O -0.88 -0.52 -3.49", "O -1.51 2.63 -1.26", "O 1.42 1.78 -2.19", "Zn -0.93 -2.41 -3.21", "O -1.36 2.24 -3.84", "H 0.44 -4.06 -1.87", "O -3.99 -2.72 -1.13", "H 1.87 1.57 -1.36", "O 0.13 -4.03 -2.78", "H -1.85 2.74 -0.37", "O -2.85 -2.96 -3.60", "Zn -3.44 -4.24 -2.34", "Ga -2.28 3.55 -2.73", "O -3.63 0.23 -2.96", "In -2.41 0.30 -4.78", "Zn -4.15 -1.53 -2.66", "Ga 2.39 1.52 -3.74", "H -4.74 -2.85 -0.53", "H -0.98 -5.29 -3.23"]}, "run_times": ["the ground state of a slab in VASP, in PBEsol and then r²SCAN and then HSE06, with its answer to a field (107 atoms): 1,670 s on 16 vCPUs (AMD EPYC).", "a core hole of a slab in VASP, in PBEsol and then r²SCAN and then HSE06, 3 runs (107 atoms): 1,160 to 1,428 s each on 16 vCPUs (AMD EPYC)."]}